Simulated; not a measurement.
{"property": "adsorption energy", "adsorbate": "Hacac", "adsorbate_name": "acetylacetone (enol)", "adsorbate_formula": "C5H8O2", "surface": "bare anatase TiO₂(101)", "series": ["Adsorption of the β-diketones on bare anatase TiO₂(101), changing the end groups", "Adsorption of Hacac on bare oxides, changing the oxide", "Adsorption of Hacac on bare TiO₂ and SrTiO₃, changing the form and face"], "definition": "The energy of the slab with one adsorbate, less those of the relaxed clean slab and the free adsorbate, so that a negative one means binding. It has no zero-point, thermal or spin–orbit term.", "method": "Plane-wave PAW DFT, with a dipole correction and Gaussian smearing of 0.01 eV, extrapolated to none. r²SCAN+rVV10 relaxed the slabs at a cutoff of 570 eV with the Γ point. rev-vdW-DF2, RPBE-D3, HSE06-D3 and ωB97M-V are self-consistent single points on those structures, at 510 eV (570 for ωB97M-V). D3 is the dftd3 library's, with zero damping for RPBE and Becke–Johnson damping for HSE06. The free adsorbate is in a box, at Γ, relaxed from a conformer that the learned potential OrbMol chose. The DFT code's cutoffs are the middle of a smooth edge, and its single points have its search for lower electronic states. The slab's runs have no spin, and that with the adsorbate was tested for a magnetic state.", "slab": "The slab was cut from the bulk crystal, with 4 corrugated layers, of which the lowest is held. Its back is bare and relaxed. Its cell has 96 O and 48 Ti, and one adsorbate on one side, which is 0.86 per nm².", "search": "The learned potential PET-MAD with D3 and another learned potential proposed poses from 240 starts and 48 further moves. DFT took a few steps in 10 trials, and went on to relax 5. The search was for the whole molecule, and didn't look for its reactions, whose products may lie much lower. Starts were put in contact, so a barrier may lie between the gas and a structure here.", "known_errors": "Against 25 measured energies of small molecules on bare MgO, TiO₂ and ZnO, r²SCAN+rVV10 passed our check. It missed them by 0.12 eV on average (20% of their mean), always binding too strongly, and changes between like cases by 0.08 eV (23%). The other methods' errors in the energies were 9% in rev-vdW-DF2, 17% in RPBE-D3, 24% in HSE06-D3 and 19% in ωB97M-V. In 76 adsorptions of molecules on silicon and, less often, its oxide and nitride, mostly weak ones, the mean differences from our values corrected to CCSD(T) were 8% (0.05 eV) for r²SCAN+rVV10, 10% for rev-vdW-DF2, 12% for ωB97M-V, 15% for RPBE-D3 and 17% for HSE06-D3. In 70 random cases, two searches that were at least as thorough as this one differed by over 0.05 eV in five (by up to 1.2 eV, or about 50%), and in a sixth only one of them found a minimum with the molecule whole. So a lower structure is missed in a few per cent or more. In 25 cases, 1.3 to 2 times the area moved the energy by 0.02 eV on average (1%), and 0.19 at most. In 27 cases on nine crystalline faces, a slab half as thick again moved it by 0.01 eV on average (1%) and 0.08 at most, but on rutile TiO₂(110) the thickness moved it by up to 0.3 eV (12%).", "adsorption_energy_eV": {"r²SCAN+rVV10": -1.31, "rev-vdW-DF2": -1.06, "RPBE-D3": -0.94, "HSE06-D3": -1.33, "ωB97M-V": -1.35}, "agreement": "The 5 functionals agree on the sign. They span 0.41 eV, or 31% of r²SCAN+rVV10's value.", "log10_of_the_desorption_rate_per_s": {"about": "Only an estimate, which takes the binding energy for the barrier. Its prefactor of 1e16 per second is assumed, and could be off by two or three powers of ten. Each 0.1 eV of error in the energy is about another, and r²SCAN+rVV10 mostly binds too strongly, so the true rate is probably higher, and may lie outside the range. A reaction may come first.", "150 °C": {"r²SCAN+rVV10": 0, "range_over_the_functionals": [0, 5]}, "300 °C": {"r²SCAN+rVV10": 4, "range_over_the_functionals": [4, 8]}}, "in_r²SCAN+rVV10": {"geometry": {"about": "A bond here is a distance within 0.4 Å of the sum of two covalent radii, or 0.3 Å with H.", "binding": "2 of its O are each bonded to 1 Ti of the surface.", "bonds_to_the_surface": {"adsorbate O (which had bonds to 1 C) to surface Ti (which had bonds to 5 O)": {"ang": [2.19], "bond_index_ICOBI": [0.26]}, "adsorbate O (which had bonds to 1 C and 1 H) to surface Ti (which had bonds to 5 O)": {"ang": [2.64], "bond_index_ICOBI": [0.09]}}, "height_of_its_lowest_O_over_the_outermost_O_ang": 1.29, "its_most_changed_bonds_free_and_adsorbed_ang": {"O–H": [[1.036, 1.009]], "C–O": [[1.254, 1.27], [1.312, 1.323]], "C–C": [[1.501, 1.486], [1.486, 1.475], [1.426, 1.417], [1.376, 1.377]]}, "angles_free_and_adsorbed_deg": {"at its bonded O": [[104.2], [105.5]]}, "largest_move_in_the_slab_but_for_H_ang": {"O": 0.27}, "shortest_distance_to_its_periodic_images_ang": 4.99}, "parts_of_the_energy_eV": {"straining_the_slab": 0.32, "straining_the_adsorbate": 0.07, "between_its_periodic_images_without_the_slab": 0.0, "joining_the_two_in_those_shapes": -1.7}, "rVV10's_term_within_the_whole_eV": -0.43, "bader_charges_e": {"net_on_the_adsorbate's_atoms": 0.06, "at_its_closest_bonds_before_and_after": {"adsorbate O (which had bonds to 1 C)": [-1.2, -1.25], "adsorbate O (which had bonds to 1 C and 1 H)": [-1.2, -1.22], "surface Ti (which had bonds to 5 O)": [2.29, 2.35]}}, "dipole_of_the_free_adsorbate_debye": 3.12, "shift_of_the_vacuum_level_on_adsorption_eV": -1.21, "other_relaxed_structures": [{"binding": "1 of its O is bonded to 1 Ti of the surface.", "closest_bonds": ["adsorbate O (which had bonds to 1 C) to surface Ti (which had bonds to 5 O), 2.15 Å"], "energy_from_the_same_zero_eV": -1.28}, {"binding": "Its C is near enough to the surface's Ti for a long or partial bond.", "closest_bonds": ["adsorbate C (which had bonds to 2 C and 1 H) to surface Ti (which had bonds to 5 O), 2.86 Å"], "energy_from_the_same_zero_eV": -0.73}], "structure": {"about": "In Å, from the slab's nearest atom, with z along the outward normal.", "cell_ang": [[11.325, 0.0, 0.0], [0.0, 10.247, 0.0], [0.0, 0.0, 34.0]], "adsorbate": ["C 0.88 1.52 2.68", "C 2.23 1.94 2.24", "O 2.33 2.79 1.31", "C 3.40 1.39 2.83", "C 4.66 1.71 2.40", "C 5.91 1.04 2.82", "O 4.84 2.68 1.51", "H 0.46 0.87 1.90", "H 0.23 2.39 2.75", "H 0.90 0.98 3.63", "H 3.29 0.62 3.59", "H 6.63 1.79 3.18", "H 5.72 0.30 3.59", "H 6.36 0.57 1.95", "H 3.92 2.99 1.26"], "nearest_atoms_of_the_slab": ["O 0.00 0.00 0.00", "O 3.80 3.09 -0.89", "Ti 1.88 3.52 -0.71", "O 7.56 -0.01 0.02", "Ti 5.69 3.52 -0.84", "O 1.92 5.18 0.06", "O 5.64 5.13 0.02", "O 1.89 1.57 -1.40", "O -0.01 3.00 -0.60", "O 3.79 0.04 -0.03", "O 5.69 1.56 -1.41", "Ti 3.78 1.21 -1.49", "Ti 0.02 1.18 -1.43", "O 7.58 2.99 -0.59", "Ti 7.56 1.17 -1.41", "Ti 0.02 -1.61 -0.88", "Ti 7.56 -1.61 -0.87", "O 5.67 -2.10 -0.63"]}}, "orbital_levels_from_the_vacuum_eV": {"about": "A thin slab's edges differ from a thick crystal's, and may be those of either face. An empty level within 1.2 eV of the vacuum is left out.", "r²SCAN+rVV10": {"clean_slab_over_the_whole_zone": {"highest_filled": -7.73, "lowest_empty": -4.96}, "free_adsorbate": {"highest_filled": -6.14, "lowest_empty": -2.11}, "clean_slab_on_the_mesh": {"highest_filled": -7.85, "lowest_empty": -4.96}, "with_the_adsorbate_on_the_mesh": {"highest_filled": -6.34, "lowest_empty": -3.76, "shares_of_those_on_the_adsorbate": [0.85, 0.0]}}, "HSE06": {"clean_slab_over_the_whole_zone": {"highest_filled": -8.46, "lowest_empty": -4.55}, "free_adsorbate": {"highest_filled": -6.67, "lowest_empty": -1.78}, "clean_slab_on_the_mesh": {"highest_filled": -8.58, "lowest_empty": -4.55}, "with_the_adsorbate_on_the_mesh": {"highest_filled": -6.86, "lowest_empty": -3.34, "shares_of_those_on_the_adsorbate": [0.89, 0.0]}}}, "runs_below": "They are those on the slab with its adsorbate, and any that ran out of memory. The references' had like inputs, and are left out with their warnings. The first steps were stopped after six on purpose, which the DFT code can call a failure.", "run_times": ["relaxations with a learned potential, and not DFT (159 atoms): 39 s on one shared H100.", "search for poses with the learned potential PET-MAD-S 1.6.0 and D3 (159 atoms): 2,458 s on 16 vCPUs (AMD EPYC).", "r²SCAN+rVV10 first steps from several poses in the DFT code, 3 runs (159 atoms): 262 to 559 s each on 8 vCPUs (AMD EPYC, Intel Xeon).", "r²SCAN+rVV10 relaxation, 5 runs (159 atoms): 193 to 718 s each on 8 vCPUs (AMD EPYC).", "r²SCAN+rVV10 single point, 3 runs (159 atoms): 294 to 540 s each on 8 vCPUs (AMD EPYC, Intel Xeon).", "rev-vdW-DF2 and RPBE single points (159 atoms): 69 s on 8 vCPUs (AMD EPYC).", "HSE06 single point (159 atoms): 16 s on one H200.", "ωB97M-V single point (159 atoms): 32 s on one H200."]}